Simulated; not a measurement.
{"formula": "Ti3Fe5", "space_group": "P4/mmm", "property": "orbital make-up of the electronic states", "method": {"name": "r²SCAN, with Löwdin's projections of the states", "program": "our DFT code", "known_error": "In our tests on 61 crystals, our DFT code and VASP agreed within 0.05 eV on a centre and 1 point on a share nine times in ten, but another choice of orbitals often changes a share by 10 to 60% of itself, and typically moves a centre by 0.1 eV, or by 0.3 for an early metal's d and 0.7 for a metal's p."}, "notes": ["Our DFT code projects the states on free atoms' orbitals, made orthogonal by Löwdin's method, and our own script averages over energy, so counts and shares are approximate.", "A shell's centre is the mean energy of the middle 80% of its filled states, over all its element's atoms, and its marks are the means around their 10% and 90% points. Its count includes its share of the bonds, so a formally empty shell has one too.", "Energies are from the Fermi level, and states are counted down to −12 eV, or −17 for Ti 3d. A shell may have gaps between its marks, so its centre is a mean and needn't be a level. Weight in a distant band can pull a mark far out, and the centre too.", "Densities of states are of both spins, and are converged to about 5%, except beside narrow peaks and in dips. Those at the Fermi level are averaged over about 0.1 eV, so beside a steep edge they take in its tail.", "The rest of the states lies in shells that aren't named, such as most elements' outer s, or in no orbital, as between the atoms. Most metals' empty p shells aren't projected on, so their neighbours' counts and shares take in part of that weight.", "The remaining notes are on the crystal's structure and ground state.", "r²SCAN puts the magnetic metals Cr, Fe and Co too low in energy beside many of their compounds, so one that has been made can seem unstable, most of all where that element is among its competing phases.", "r²SCAN can give a metal moments that are too large, or that the real one lacks, and can choose the wrong order."], "values": {"filled_shells": {"Ti 3d": {"electrons_per_atom": 2.9, "centre_eV": -1.86, "lower_mark_eV": -3.7, "upper_mark_eV": -0.4}, "Fe 3d": {"electrons_per_atom": 6.8, "centre_eV": -2.2, "lower_mark_eV": -3.9, "upper_mark_eV": -0.7}}, "states_at_the_fermi_level_per_eV_per_atom": 0.76, "mean_states_per_eV_per_atom_in_ranges_from_the_fermi_level": {"−1.5 to 0 eV": 1.37, "−0.3 to 0 eV": 0.93, "0 to 0.3 eV": 0.64, "0 to 1.5 eV": 0.66}, "shares_at_the_fermi_level_percent": {"Fe 3d": 51, "Ti 3d": 29, "the rest": 20}, "states_at_the_fermi_level_per_eV_per_atom_of_its_element": {"Ti 3d": 0.59, "Fe 3d": 0.62}}, "structure": {"cell": {"a": 2.991, "c": 11.766}, "sites": [["Ti", "1a", 0, 0, 0], ["Ti", "2h", 0.5, 0.5, 0.3751], ["Fe", "1b", 0, 0, 0.5], ["Fe", "2g", 0, 0, 0.2421], ["Fe", "2h", 0.5, 0.5, 0.1301]], "relaxed_in": "r²SCAN", "starting_structure": "a calculated one from the Alexandria database"}, "ground_state": {"method": "r²SCAN", "program": "our DFT code", "energy_above_hull_meV_per_atom": 76, "magnetic_order": "ferrimagnetic"}, "notes_on_the_results": {"notes": ["Within 1.5 eV of the Fermi level the density of states, per eV and atom and averaged over about 0.1 eV, is highest (2.10) at −1.30 eV. Within 1.5 eV of the Fermi level it is lowest (0.36) at +0.50 eV."]}, "run_times": {"this_property": ["Our DFT code, r²SCAN single point with density of states (8 atoms, 432 k-points, 2,904-point k-mesh for the density of states, spin-polarised): 34 s on 16 vCPUs (AMD EPYC)."]}}